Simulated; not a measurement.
{"material": "amorphous Si₀.₆B₀.₄O₀.₇₂N₀.₇₂ on 4H-SiC", "family": "amorphous insulators on GaN and silicon carbide", "design": {"channel": "4H-SiC", "host": "Si", "guest": "B", "share": 0.4, "nitrogen": 0.5}, "what": "one periodic stack of amorphous Si₀.₆B₀.₄O₀.₇₂N₀.₇₂ and 4H-SiC(0001), with two interfaces", "formula": "B21C120H24N43O43Si152", "method": "Quenched from the melt with the learned potential PET-MAD, and partly relaxed in r²SCAN with the channel's inner planes held. The barriers use this stack's line-up, HSE06 edges for the channel, and dielectric-dependent PBE0 edges for the vibrating glass. The channel is two mirrored halves, whose backs are capped with hydrogen and face each other across a gap.", "check_against_measurements": {"summary": "Barriers for holes were compared with 18 photoemission values from three groups, mostly of simple oxides on GaN. A change of insulator within one group's values was 0.63 eV off, against 1.03 eV for predicting no change, but among the metal oxides alone it was hardly better than predicting no change. Barriers for electrons failed the same check (1.6 eV off, no better than no change), and oxynitrides, the interface's own dipole and the other properties are unchecked.", "properties": {"barrier for holes": {"bar": "missed, with an error in a change of 0.63 eV, where 0.5 was allowed and predicting no change gives 1.03", "least_change_taken_as_resolved": "0.65 eV"}}, "failed": {"barrier for electrons": "an error in a change of 1.63 eV, against a bar of 0.50 and 1.60 for predicting no change"}}, "known_limit": "Against 12 measured cases on GaN and SiC, ten of this method's conduction edges were within about 0.8 eV, as often high as low. MgO's was about 3 eV too low, and that of an oxide of Al and Ti 1.5 eV too high. So a change in the barrier for electrons between insulators was no better than predicting none.", "caveats": ["By our own rule, a cell is partly crystallised if its cations' strongest Bragg peak is over half a perfect crystal's. Glassy ones have 0.15 to 0.4 of it, and some lie between.", "The hybrid's gaps of these glasses can miss those of real films by about 2 eV either way. Silica's is 9.9 eV against a measured 8.9 (Afanas'ev and Stesmans, 2000), and MgO's barriers on GaN are 2.3 eV for holes and 0.1 for electrons, against a measured 1.2 and 2.8 (Supardan and colleagues, 2019)."], "against_photoemission": "This very pair wasn't compared. In the check's SiO₂ on 4H-SiC, the insulator's conduction edge over the channel's valence edge is 0.13 eV above one group's measured value, and the barrier for holes is 0.88 eV above one group's measured value. Nitrogen moves the valence edge, and this design may miss by another amount.", "quench_ps": 13.8, "partly_crystallised": false, "strongest_bragg_peak_of_the_cations": 0.236, "barriers_ev": {"electrons": 2.908, "holes": 0.696}, "r2scan_gap_at_one_k_point_ev": 1.164, "largest_force_left_ev_angstrom": 0.107, "structure_from_learned_potential": {"lattice_angstrom": [[9.228, 5.328, 0.0], [-9.228, 5.328, 0.0], [0.0, 0.0, 46.575]], "sites_fractional": [["Si", 0.9926, 0.5004, 0.5855], ["Si", 0.1663, 0.8362, 0.5875], ["Si", 0.9954, 0.0035, 0.5896], ["Si", 0.1586, 0.3382, 0.5896], ["Si", 0.3244, 0.6651, 0.5889], ["Si", 0.3275, 0.1693, 0.588], ["Si", 0.4963, 0.5033, 0.5878], ["Si", 0.6647, 0.8337, 0.5869], ["Si", 0.4937, 0.0084, 0.5882], ["Si", 0.6681, 0.3396, 0.5885], ["Si", 0.832, 0.6662, 0.5866], ["Si", 0.8179, 0.1599, 0.5903], ["C", 0.1631, 0.6687, 0.5739], ["C", 0.3293, 0.0037, 0.5738], ["C", 0.1618, 0.1713, 0.5763], ["C", 0.3287, 0.5011, 0.5752], ["C", 0.4944, 0.8367, 0.5772], ["C", 0.4972, 0.3357, 0.5761], ["C", 0.6639, 0.6672, 0.5744], ["C", 0.8301, 0.0021, 0.575], ["C", 0.6607, 0.1693, 0.5749], ["C", 0.8287, 0.5009, 0.5726], ["C", 0.9986, 0.8377, 0.5758], ["C", 0.9898, 0.3286, 0.5754], ["Si", 0.1664, 0.6672, 0.5338], ["Si", 0.3331, 0.0007, 0.5337], ["Si", 0.1655, 0.1677, 0.5348], ["Si", 0.3322, 0.4999, 0.5344], ["Si", 0.4986, 0.834, 0.5348], ["Si", 0.4997, 0.3337, 0.5346], ["Si", 0.6662, 0.6664, 0.5339], ["Si", 0.8335, 0.0011, 0.5344], ["Si", 0.666, 0.1673, 0.5343], ["Si", 0.8323, 0.4996, 0.5332], ["Si", 1.0, 0.8344, 0.5345], ["Si", 0.9977, 0.3314, 0.5346], ["C", 0.1667, 0.5, 0.5209], ["C", 0.3333, 0.8333, 0.5209], ["C", 0.1667, 1.0, 0.5209], ["C", 0.3333, 0.3333, 0.5209], ["C", 0.5, 0.6667, 0.5209], ["C", 0.5, 0.1667, 0.5209], ["C", 0.6667, 0.5, 0.5209], ["C", 0.8333, 0.8333, 0.5209], ["C", 0.6667, 1.0, 0.5209], ["C", 0.8333, 0.3333, 0.5209], ["C", 0.0, 0.6667, 0.5209], ["C", 0.0, 0.1667, 0.5209], ["Si", 0.1667, 0.5, 0.4803], ["Si", 0.3333, 0.8333, 0.4803], ["Si", 0.1667, 1.0, 0.4803], ["Si", 0.3333, 0.3333, 0.4803], ["Si", 0.5, 0.6667, 0.4803], ["Si", 0.5, 0.1667, 0.4803], ["Si", 0.6667, 0.5, 0.4803], ["Si", 0.8333, 0.8333, 0.4803], ["Si", 0.6667, 1.0, 0.4803], ["Si", 0.8333, 0.3333, 0.4803], ["Si", 0.0, 0.6667, 0.4803], ["Si", 0.0, 0.1667, 0.4803], ["C", 0.1667, 0.6667, 0.4667], ["C", 0.3333, 0.0, 0.4667], ["C", 0.1667, 0.1667, 0.4667], ["C", 0.3333, 0.5, 0.4667], ["C", 0.5, 0.8333, 0.4667], ["C", 0.5, 0.3333, 0.4667], ["C", 0.6667, 0.6667, 0.4667], ["C", 0.8333, 0.0, 0.4667], ["C", 0.6667, 0.1667, 0.4667], ["C", 0.8333, 0.5, 0.4667], ["C", 0.0, 0.8333, 0.4667], ["C", 0.0, 0.3333, 0.4667], ["Si", 0.1667, 0.6667, 0.4262], ["Si", 0.3333, 0.0, 0.4262], ["Si", 0.1667, 0.1667, 0.4262], ["Si", 0.3333, 0.5, 0.4262], ["Si", 0.5, 0.8333, 0.4262], ["Si", 0.5, 0.3333, 0.4262], ["Si", 0.6667, 0.6667, 0.4262], ["Si", 0.8333, 0.0, 0.4262], ["Si", 0.6667, 0.1667, 0.4262], ["Si", 0.8333, 0.5, 0.4262], ["Si", 0.0, 0.8333, 0.4262], ["Si", 0.0, 0.3333, 0.4262], ["C", 1.0, 0.5, 0.4128], ["C", 0.1667, 0.8333, 0.4128], ["C", 0.0, 0.0, 0.4128], ["C", 0.1667, 0.3333, 0.4128], ["C", 0.3333, 0.6667, 0.4128], ["C", 0.3333, 0.1667, 0.4128], ["C", 0.5, 0.5, 0.4128], ["C", 0.6667, 0.8333, 0.4128], ["C", 0.5, 1.0, 0.4128], ["C", 0.6667, 0.3333, 0.4128], ["C", 0.8333, 0.6667, 0.4128], ["C", 0.8333, 0.1667, 0.4128], ["Si", 1.0, 0.5, 0.3722], ["Si", 0.1667, 0.8333, 0.3722], ["Si", 0.0, 0.0, 0.3722], ["Si", 0.1667, 0.3333, 0.3722], ["Si", 0.3333, 0.6667, 0.3722], ["Si", 0.3333, 0.1667, 0.3722], ["Si", 0.5, 0.5, 0.3722], ["Si", 0.6667, 0.8333, 0.3722], ["Si", 0.5, 1.0, 0.3722], ["Si", 0.6667, 0.3333, 0.3722], ["Si", 0.8333, 0.6667, 0.3722], ["Si", 0.8333, 0.1667, 0.3722], ["C", 0.1667, 0.6667, 0.3586], ["C", 0.3333, 0.0, 0.3586], ["C", 0.1667, 0.1667, 0.3586], ["C", 0.3333, 0.5, 0.3586], ["C", 0.5, 0.8333, 0.3586], ["C", 0.5, 0.3333, 0.3586], ["C", 0.6667, 0.6667, 0.3586], ["C", 0.8333, 0.0, 0.3586], ["C", 0.6667, 0.1667, 0.3586], ["C", 0.8333, 0.5, 0.3586], ["C", 0.0, 0.8333, 0.3586], ["C", 0.0, 0.3333, 0.3586], ["H", 0.1667, 0.6667, 0.3356], ["H", 0.3333, 0.0, 0.3356], ["H", 0.1667, 0.1667, 0.3356], ["H", 0.3333, 0.5, 0.3356], ["H", 0.5, 0.8333, 0.3356], ["H", 0.5, 0.3333, 0.3356], ["H", 0.6667, 0.6667, 0.3356], ["H", 0.8333, 0.0, 0.3356], ["H", 0.6667, 0.1667, 0.3356], ["H", 0.8333, 0.5, 0.3356], ["H", 0.0, 0.8333, 0.3356], ["H", 0.0, 0.3333, 0.3356], ["Si", 0.0044, 0.5086, 0.9983], ["Si", 0.173, 0.8532, 0.9972], ["Si", 0.0007, 0.9999, 0.0005], ["Si", 0.1728, 0.3432, 0.9996], ["Si", 0.3512, 0.6758, 0.9981], ["Si", 0.3457, 0.1774, 0.0025], ["Si", 0.5009, 0.5008, 0.0014], ["Si", 0.6761, 0.8408, 0.002], ["Si", 0.4981, 0.9974, 0.0004], ["Si", 0.6703, 0.3403, 0.0018], ["Si", 0.8306, 0.6635, 0.0011], ["Si", 0.8412, 0.1723, 0.0011], ["C", 0.1767, 0.6791, 0.0087], ["C", 0.3378, 0.006, 0.0143], ["C", 0.1707, 0.1714, 0.0121], ["C", 0.3366, 0.5052, 0.0141], ["C", 0.5071, 0.8384, 0.0143], ["C", 0.5068, 0.3411, 0.0159], ["C", 0.6679, 0.6693, 0.0138], ["C", 0.84, 0.0058, 0.0149], ["C", 0.668, 0.1682, 0.0118], ["C", 0.8394, 0.5035, 0.0146], ["C", 0.0007, 0.8332, 0.0127], ["C", 0.0058, 0.3425, 0.0133], ["Si", 0.1686, 0.6693, 0.0524], ["Si", 0.3336, 0.0002, 0.0544], ["Si", 0.167, 0.1677, 0.0537], ["Si", 0.3334, 0.501, 0.0542], ["Si", 0.5005, 0.8336, 0.0544], ["Si", 0.5011, 0.3348, 0.0553], ["Si", 0.6666, 0.6668, 0.0544], ["Si", 0.8346, 0.001, 0.0548], ["Si", 0.6666, 0.1665, 0.0537], ["Si", 0.8349, 0.5006, 0.0545], ["Si", 0.0004, 0.833, 0.0538], ["Si", 0.0013, 0.3354, 0.054], ["C", 0.1667, 0.5, 0.0675], ["C", 0.3333, 0.8333, 0.0675], ["C", 0.1667, 1.0, 0.0675], ["C", 0.3333, 0.3333, 0.0675], ["C", 0.5, 0.6667, 0.0675], ["C", 0.5, 0.1667, 0.0675], ["C", 0.6667, 0.5, 0.0675], ["C", 0.8333, 0.8333, 0.0675], ["C", 0.6667, 1.0, 0.0675], ["C", 0.8333, 0.3333, 0.0675], ["C", 0.0, 0.6667, 0.0675], ["C", 0.0, 0.1667, 0.0675], ["Si", 0.1667, 0.5, 0.1081], ["Si", 0.3333, 0.8333, 0.1081], ["Si", 0.1667, 1.0, 0.1081], ["Si", 0.3333, 0.3333, 0.1081], ["Si", 0.5, 0.6667, 0.1081], ["Si", 0.5, 0.1667, 0.1081], ["Si", 0.6667, 0.5, 0.1081], ["Si", 0.8333, 0.8333, 0.1081], ["Si", 0.6667, 1.0, 0.1081], ["Si", 0.8333, 0.3333, 0.1081], ["Si", 0.0, 0.6667, 0.1081], ["Si", 0.0, 0.1667, 0.1081], ["C", 0.1667, 0.6667, 0.1217], ["C", 0.3333, 0.0, 0.1217], ["C", 0.1667, 0.1667, 0.1217], ["C", 0.3333, 0.5, 0.1217], ["C", 0.5, 0.8333, 0.1217], ["C", 0.5, 0.3333, 0.1217], ["C", 0.6667, 0.6667, 0.1217], ["C", 0.8333, 0.0, 0.1217], ["C", 0.6667, 0.1667, 0.1217], ["C", 0.8333, 0.5, 0.1217], ["C", 0.0, 0.8333, 0.1217], ["C", 0.0, 0.3333, 0.1217], ["Si", 0.1667, 0.6667, 0.1622], ["Si", 0.3333, 0.0, 0.1622], ["Si", 0.1667, 0.1667, 0.1622], ["Si", 0.3333, 0.5, 0.1622], ["Si", 0.5, 0.8333, 0.1622], ["Si", 0.5, 0.3333, 0.1622], ["Si", 0.6667, 0.6667, 0.1622], ["Si", 0.8333, 0.0, 0.1622], ["Si", 0.6667, 0.1667, 0.1622], ["Si", 0.8333, 0.5, 0.1622], ["Si", 0.0, 0.8333, 0.1622], ["Si", 0.0, 0.3333, 0.1622], ["C", 1.0, 0.5, 0.1756], ["C", 0.1667, 0.8333, 0.1756], ["C", 0.0, 0.0, 0.1756], ["C", 0.1667, 0.3333, 0.1756], ["C", 0.3333, 0.6667, 0.1756], ["C", 0.3333, 0.1667, 0.1756], ["C", 0.5, 0.5, 0.1756], ["C", 0.6667, 0.8333, 0.1756], ["C", 0.5, 1.0, 0.1756], ["C", 0.6667, 0.3333, 0.1756], ["C", 0.8333, 0.6667, 0.1756], ["C", 0.8333, 0.1667, 0.1756], ["Si", 1.0, 0.5, 0.2162], ["Si", 0.1667, 0.8333, 0.2162], ["Si", 0.0, 0.0, 0.2162], ["Si", 0.1667, 0.3333, 0.2162], ["Si", 0.3333, 0.6667, 0.2162], ["Si", 0.3333, 0.1667, 0.2162], ["Si", 0.5, 0.5, 0.2162], ["Si", 0.6667, 0.8333, 0.2162], ["Si", 0.5, 1.0, 0.2162], ["Si", 0.6667, 0.3333, 0.2162], ["Si", 0.8333, 0.6667, 0.2162], ["Si", 0.8333, 0.1667, 0.2162], ["C", 0.1667, 0.6667, 0.2298], ["C", 0.3333, 0.0, 0.2298], ["C", 0.1667, 0.1667, 0.2298], ["C", 0.3333, 0.5, 0.2298], ["C", 0.5, 0.8333, 0.2298], ["C", 0.5, 0.3333, 0.2298], ["C", 0.6667, 0.6667, 0.2298], ["C", 0.8333, 0.0, 0.2298], ["C", 0.6667, 0.1667, 0.2298], ["C", 0.8333, 0.5, 0.2298], ["C", 0.0, 0.8333, 0.2298], ["C", 0.0, 0.3333, 0.2298], ["H", 0.1667, 0.6667, 0.2528], ["H", 0.3333, 0.0, 0.2528], ["H", 0.1667, 0.1667, 0.2528], ["H", 0.3333, 0.5, 0.2528], ["H", 0.5, 0.8333, 0.2528], ["H", 0.5, 0.3333, 0.2528], ["H", 0.6667, 0.6667, 0.2528], ["H", 0.8333, 0.0, 0.2528], ["H", 0.6667, 0.1667, 0.2528], ["H", 0.8333, 0.5, 0.2528], ["H", 0.0, 0.8333, 0.2528], ["H", 0.0, 0.3333, 0.2528], ["N", 0.4104, 0.6818, 0.9616], ["Si", 0.8168, 0.3266, 0.7571], ["B", 0.3773, 0.2202, 0.7299], ["B", 0.2636, 0.3245, 0.7018], ["O", 0.3771, 0.4272, 0.7974], ["Si", 0.6477, 0.1, 0.7978], ["Si", 0.807, 0.8935, 0.702], ["O", 0.3265, 0.2449, 0.7546], ["O", 0.4731, 0.4481, 0.8645], ["Si", 0.5685, 0.1355, 0.7088], ["Si", 0.3118, 0.0101, 0.6385], ["Si", 0.946, 0.6947, 0.7972], ["O", 0.5295, 0.9292, 0.8731], ["B", 0.9823, 0.0257, 0.6539], ["N", 0.6054, 0.4561, 0.7731], ["Si", 0.5171, 0.555, 0.7786], ["B", 0.9204, 0.0392, 0.8863], ["N", 0.3914, 0.6648, 0.8696], ["O", 0.4461, 0.0807, 0.9228], ["N", 0.7222, 0.0727, 0.8283], ["O", 0.8121, 0.4939, 0.9276], ["O", 0.3154, 0.1505, 0.6233], ["O", 0.3212, 0.9653, 0.8393], ["N", 0.7257, 0.2822, 0.7896], ["N", 0.4738, 0.5924, 0.7463], ["O", 0.6753, 0.8299, 0.6215], ["Si", 0.8503, 0.0148, 0.95], ["Si", 0.8498, 0.5134, 0.6375], ["O", 0.3531, 0.6845, 0.6919], ["N", 0.2916, 0.2128, 0.704], ["B", 0.1005, 0.2699, 0.8601], ["Si", 0.1978, 0.0756, 0.8887], ["N", 0.1812, 0.377, 0.9617], ["N", 0.8819, 0.7877, 0.7076], ["O", 0.6535, 0.5209, 0.7128], ["O", 0.6711, 0.3632, 0.967], ["N", 0.1417, 0.6827, 0.8611], ["B", 0.8632, 0.1907, 0.9062], ["Si", 0.2509, 0.8983, 0.7044], ["O", 0.0559, 0.6578, 0.9199], ["N", 0.1961, 0.413, 0.8678], ["O", 0.7635, 0.1738, 0.8861], ["O", 0.1035, 0.1001, 0.6698], ["O", 0.4816, 0.0448, 0.6253], ["O", 0.3396, 0.1952, 0.871], ["N", 0.6923, 0.865, 0.965], ["Si", 0.6638, 0.4, 0.8024], ["O", 0.8377, 0.6439, 0.6209], ["N", 0.0435, 0.8442, 0.8209], ["N", 0.6867, 0.9863, 0.7754], ["N", 0.8255, 0.4568, 0.739], ["O", 0.1282, 0.7299, 0.6964], ["Si", 0.6927, 0.0323, 0.864], ["O", 0.9599, 0.0099, 0.8081], ["N", 0.982, 0.9833, 0.9631], ["N", 0.6217, 0.8145, 0.7108], ["O", 0.8045, 0.5526, 0.8138], ["B", 0.6438, 0.8462, 0.7853], ["Si", 0.4919, 0.8412, 0.6933], ["O", 0.3805, 0.494, 0.9157], ["N", 0.2719, 0.0053, 0.6734], ["O", 0.4954, 0.5108, 0.6235], ["O", 0.1159, 0.4767, 0.7726], ["O", 0.1961, 0.8588, 0.6226], ["O", 0.8044, 0.6273, 0.9664], ["N", 0.9918, 0.5056, 0.6219], ["Si", 0.6543, 0.4232, 0.7391], ["O", 0.1479, 0.3632, 0.6247], ["N", 0.8737, 0.1749, 0.9646], ["O", 0.0663, 0.6404, 0.7967], ["O", 0.478, 0.4801, 0.9664], ["Si", 0.271, 0.2647, 0.7851], ["Si", 0.1547, 0.8407, 0.8463], ["Si", 0.1587, 0.7597, 0.895], ["Si", 0.3243, 0.0795, 0.9442], ["O", 0.8765, 0.0163, 0.7278], ["N", 0.1889, 0.0817, 0.9249], ["B", 0.0969, 0.9796, 0.9485], ["Si", 0.7985, 0.0823, 0.7466], ["Si", 0.0005, 0.8264, 0.7371], ["N", 0.1151, 0.5281, 0.6716], ["N", 0.843, 0.9711, 0.6682], ["N", 0.4349, 0.9478, 0.7094], ["N", 0.2425, 0.4294, 0.6989], ["B", 0.2216, 0.1044, 0.682], ["O", 0.6983, 0.1432, 0.7317], ["O", 0.9632, 0.3233, 0.9165], ["O", 0.9893, 0.0086, 0.6247], ["N", 0.8251, 0.9792, 0.8634], ["N", 0.6404, 0.1928, 0.677], ["N", 0.3289, 0.8077, 0.9061], ["O", 0.3857, 0.2009, 0.9683], ["B", 0.0604, 0.3302, 0.7702], ["N", 0.9218, 0.2503, 0.7577], ["O", 0.2168, 0.5628, 0.8181], ["B", 0.1323, 0.562, 0.7957], ["Si", 0.4469, 0.9305, 0.9303], ["N", 0.6029, 0.7197, 0.7958], ["B", 0.7526, 0.4922, 0.9537], ["N", 0.5127, 0.2841, 0.8293], ["B", 0.239, 0.5487, 0.6888], ["N", 0.9906, 0.4864, 0.9609], ["O", 0.0776, 0.1335, 0.8774], ["Si", 0.0084, 0.3406, 0.9508], ["N", 0.5208, 0.2412, 0.7289], ["B", 0.5554, 0.8022, 0.9513], ["B", 0.586, 0.5763, 0.6445], ["N", 0.7607, 0.1192, 0.627], ["Si", 0.3856, 0.103, 0.8175], ["N", 0.919, 0.7581, 0.7672], ["B", 0.5494, 0.6948, 0.7288], ["O", 0.4611, 0.9608, 0.9657], ["Si", 0.7132, 0.9565, 0.645], ["N", 0.8935, 0.568, 0.6726], ["N", 0.231, 0.1104, 0.8061], ["N", 0.184, 0.9222, 0.9615], ["Si", 0.6574, 0.1899, 0.643], ["O", 0.5678, 0.8804, 0.9262], ["O", 0.1174, 0.2522, 0.7802], ["Si", 0.1374, 0.5054, 0.6367], ["N", 0.1744, 0.9382, 0.7313], ["Si", 0.8821, 0.0651, 0.8299], ["Si", 0.781, 0.6228, 0.69], ["Si", 0.3724, 0.5028, 0.881], ["B", 0.4473, 0.3147, 0.8546], ["B", 0.4218, 0.7986, 0.8833], ["N", 0.6724, 0.6347, 0.6654], ["O", 0.5628, 0.9011, 0.6621], ["Si", 0.2233, 0.5816, 0.8523], ["B", 0.9542, 0.5479, 0.9353], ["N", 0.8789, 0.0614, 0.9143], ["N", 0.1325, 0.8975, 0.8806], ["O", 0.2923, 0.6415, 0.6236], ["N", 0.6963, 0.3499, 0.6257], ["Si", 0.3565, 0.505, 0.9497], ["B", 0.08, 0.9886, 0.8105], ["O", 0.4771, 0.052, 0.797], ["O", 0.0073, 0.2331, 0.8384], ["B", 0.0444, 0.6099, 0.6803]]}, "structure_after_r2scan": {"lattice_angstrom": [[9.228, 5.328, 0.0], [-9.228, 5.328, 0.0], [0.0, 0.0, 46.575]], "sites_fractional": [["Si", 0.9936, 0.4967, 0.5858], ["Si", 0.1661, 0.8327, 0.5877], ["Si", 0.9945, 0.9991, 0.5898], ["Si", 0.1589, 0.3337, 0.5893], ["Si", 0.3238, 0.6607, 0.5891], ["Si", 0.3271, 0.1649, 0.5882], ["Si", 0.4963, 0.4993, 0.5879], ["Si", 0.6648, 0.8287, 0.587], ["Si", 0.4933, 0.0032, 0.5882], ["Si", 0.6676, 0.3338, 0.5887], ["Si", 0.832, 0.6614, 0.5871], ["Si", 0.8168, 0.1532, 0.5905], ["C", 0.1633, 0.6659, 0.5739], ["C", 0.3294, 0.0002, 0.5738], ["C", 0.1615, 0.1671, 0.5762], ["C", 0.3294, 0.4978, 0.575], ["C", 0.4943, 0.8323, 0.5772], ["C", 0.497, 0.3318, 0.5761], ["C", 0.6641, 0.6628, 0.5743], ["C", 0.8298, 0.9974, 0.5748], ["C", 0.6603, 0.1646, 0.5748], ["C", 0.8287, 0.4966, 0.5727], ["C", 0.998, 0.8338, 0.5759], ["C", 0.9898, 0.3248, 0.5753], ["Si", 0.1664, 0.6669, 0.534], ["Si", 0.333, 0.0002, 0.5339], ["Si", 0.1655, 0.167, 0.535], ["Si", 0.3323, 0.4994, 0.5346], ["Si", 0.4984, 0.8333, 0.535], ["Si", 0.4997, 0.3329, 0.5348], ["Si", 0.6664, 0.6657, 0.5341], ["Si", 0.8335, 0.0005, 0.5345], ["Si", 0.6659, 0.1666, 0.5344], ["Si", 0.8322, 0.4989, 0.5334], ["Si", 0.9998, 0.8337, 0.5348], ["Si", 0.9974, 0.3305, 0.5347], ["C", 0.1667, 0.5, 0.5209], ["C", 0.3333, 0.8333, 0.5209], ["C", 0.1667, 1.0, 0.5209], ["C", 0.3333, 0.3333, 0.5209], ["C", 0.5, 0.6667, 0.5209], ["C", 0.5, 0.1667, 0.5209], ["C", 0.6667, 0.5, 0.5209], ["C", 0.8333, 0.8333, 0.5209], ["C", 0.6667, 1.0, 0.5209], ["C", 0.8333, 0.3333, 0.5209], ["C", 0.0, 0.6667, 0.5209], ["C", 0.0, 0.1667, 0.5209], ["Si", 0.1667, 0.5, 0.4803], ["Si", 0.3333, 0.8333, 0.4803], ["Si", 0.1667, 1.0, 0.4803], ["Si", 0.3333, 0.3333, 0.4803], ["Si", 0.5, 0.6667, 0.4803], ["Si", 0.5, 0.1667, 0.4803], ["Si", 0.6667, 0.5, 0.4803], ["Si", 0.8333, 0.8333, 0.4803], ["Si", 0.6667, 1.0, 0.4803], ["Si", 0.8333, 0.3333, 0.4803], ["Si", 0.0, 0.6667, 0.4803], ["Si", 0.0, 0.1667, 0.4803], ["C", 0.1667, 0.6667, 0.4667], ["C", 0.3333, 0.0, 0.4667], ["C", 0.1667, 0.1667, 0.4667], ["C", 0.3333, 0.5, 0.4667], ["C", 0.5, 0.8333, 0.4667], ["C", 0.5, 0.3333, 0.4667], ["C", 0.6667, 0.6667, 0.4667], ["C", 0.8333, 0.0, 0.4667], ["C", 0.6667, 0.1667, 0.4667], ["C", 0.8333, 0.5, 0.4667], ["C", 0.0, 0.8333, 0.4667], ["C", 0.0, 0.3333, 0.4667], ["Si", 0.1667, 0.6667, 0.4262], ["Si", 0.3333, 0.0, 0.4262], ["Si", 0.1667, 0.1667, 0.4262], ["Si", 0.3333, 0.5, 0.4262], ["Si", 0.5, 0.8333, 0.4262], ["Si", 0.5, 0.3333, 0.4262], ["Si", 0.6667, 0.6667, 0.4262], ["Si", 0.8333, 0.0, 0.4262], ["Si", 0.6667, 0.1667, 0.4262], ["Si", 0.8333, 0.5, 0.4262], ["Si", 0.0, 0.8333, 0.4262], ["Si", 0.0, 0.3333, 0.4262], ["C", 1.0, 0.5, 0.4128], ["C", 0.1667, 0.8333, 0.4128], ["C", 0.0, 0.0, 0.4128], ["C", 0.1667, 0.3333, 0.4128], ["C", 0.3333, 0.6667, 0.4128], ["C", 0.3333, 0.1667, 0.4128], ["C", 0.5, 0.5, 0.4128], ["C", 0.6667, 0.8333, 0.4128], ["C", 0.5, 1.0, 0.4128], ["C", 0.6667, 0.3333, 0.4128], ["C", 0.8333, 0.6667, 0.4128], ["C", 0.8333, 0.1667, 0.4128], ["Si", 1.0, 0.5, 0.3722], ["Si", 0.1667, 0.8333, 0.3722], ["Si", 0.0, 0.0, 0.3722], ["Si", 0.1667, 0.3333, 0.3722], ["Si", 0.3333, 0.6667, 0.3722], ["Si", 0.3333, 0.1667, 0.3722], ["Si", 0.5, 0.5, 0.3722], ["Si", 0.6667, 0.8333, 0.3722], ["Si", 0.5, 1.0, 0.3722], ["Si", 0.6667, 0.3333, 0.3722], ["Si", 0.8333, 0.6667, 0.3722], ["Si", 0.8333, 0.1667, 0.3722], ["C", 0.1667, 0.6667, 0.3586], ["C", 0.3333, 0.0, 0.3586], ["C", 0.1667, 0.1667, 0.3586], ["C", 0.3333, 0.5, 0.3586], ["C", 0.5, 0.8333, 0.3586], ["C", 0.5, 0.3333, 0.3586], ["C", 0.6667, 0.6667, 0.3586], ["C", 0.8333, 0.0, 0.3586], ["C", 0.6667, 0.1667, 0.3586], ["C", 0.8333, 0.5, 0.3586], ["C", 0.0, 0.8333, 0.3586], ["C", 0.0, 0.3333, 0.3586], ["H", 0.1667, 0.6667, 0.3356], ["H", 0.3333, 0.0, 0.3356], ["H", 0.1667, 0.1667, 0.3356], ["H", 0.3333, 0.5, 0.3356], ["H", 0.5, 0.8333, 0.3356], ["H", 0.5, 0.3333, 0.3356], ["H", 0.6667, 0.6667, 0.3356], ["H", 0.8333, 0.0, 0.3356], ["H", 0.6667, 0.1667, 0.3356], ["H", 0.8333, 0.5, 0.3356], ["H", 0.0, 0.8333, 0.3356], ["H", 0.0, 0.3333, 0.3356], ["Si", 0.0028, 0.5035, 0.9981], ["Si", 0.1724, 0.8482, 0.9974], ["Si", 0.001, 0.9969, 0.0004], ["Si", 0.1729, 0.3405, 0.9993], ["Si", 0.3511, 0.6726, 0.9977], ["Si", 0.3451, 0.1737, 0.002], ["Si", 0.5004, 0.4978, 0.0014], ["Si", 0.6762, 0.8376, 0.0018], ["Si", 0.4975, 0.9946, 1.0], ["Si", 0.6695, 0.3379, 0.0014], ["Si", 0.8306, 0.6615, 0.0011], ["Si", 0.8409, 0.1689, 0.0007], ["C", 0.1758, 0.6749, 0.0086], ["C", 0.3376, 0.003, 0.0143], ["C", 0.171, 0.1691, 0.0119], ["C", 0.3366, 0.5028, 0.0141], ["C", 0.5071, 0.8361, 0.0141], ["C", 0.5058, 0.3376, 0.0157], ["C", 0.6675, 0.6664, 0.0139], ["C", 0.8399, 0.0032, 0.0149], ["C", 0.668, 0.1661, 0.0114], ["C", 0.8388, 0.5011, 0.0145], ["C", 0.0006, 0.8306, 0.013], ["C", 0.0053, 0.3389, 0.0134], ["Si", 0.1686, 0.6685, 0.0524], ["Si", 0.3337, 0.9998, 0.0543], ["Si", 0.1671, 0.1673, 0.0536], ["Si", 0.3334, 0.5006, 0.0542], ["Si", 0.5005, 0.8332, 0.0542], ["Si", 0.501, 0.3342, 0.0551], ["Si", 0.6663, 0.6663, 0.0543], ["Si", 0.8345, 0.0005, 0.0547], ["Si", 0.6664, 0.1661, 0.0535], ["Si", 0.8347, 0.5002, 0.0544], ["Si", 0.0002, 0.8324, 0.0538], ["Si", 0.0011, 0.3347, 0.0539], ["C", 0.1667, 0.5, 0.0675], ["C", 0.3333, 0.8333, 0.0675], ["C", 0.1667, 1.0, 0.0675], ["C", 0.3333, 0.3333, 0.0675], ["C", 0.5, 0.6667, 0.0675], ["C", 0.5, 0.1667, 0.0675], ["C", 0.6667, 0.5, 0.0675], ["C", 0.8333, 0.8333, 0.0675], ["C", 0.6667, 1.0, 0.0675], ["C", 0.8333, 0.3333, 0.0675], ["C", 0.0, 0.6667, 0.0675], ["C", 0.0, 0.1667, 0.0675], ["Si", 0.1667, 0.5, 0.1081], ["Si", 0.3333, 0.8333, 0.1081], ["Si", 0.1667, 1.0, 0.1081], ["Si", 0.3333, 0.3333, 0.1081], ["Si", 0.5, 0.6667, 0.1081], ["Si", 0.5, 0.1667, 0.1081], ["Si", 0.6667, 0.5, 0.1081], ["Si", 0.8333, 0.8333, 0.1081], ["Si", 0.6667, 1.0, 0.1081], ["Si", 0.8333, 0.3333, 0.1081], ["Si", 0.0, 0.6667, 0.1081], ["Si", 0.0, 0.1667, 0.1081], ["C", 0.1667, 0.6667, 0.1217], ["C", 0.3333, 0.0, 0.1217], ["C", 0.1667, 0.1667, 0.1217], ["C", 0.3333, 0.5, 0.1217], ["C", 0.5, 0.8333, 0.1217], ["C", 0.5, 0.3333, 0.1217], ["C", 0.6667, 0.6667, 0.1217], ["C", 0.8333, 0.0, 0.1217], ["C", 0.6667, 0.1667, 0.1217], ["C", 0.8333, 0.5, 0.1217], ["C", 0.0, 0.8333, 0.1217], ["C", 0.0, 0.3333, 0.1217], ["Si", 0.1667, 0.6667, 0.1622], ["Si", 0.3333, 0.0, 0.1622], ["Si", 0.1667, 0.1667, 0.1622], ["Si", 0.3333, 0.5, 0.1622], ["Si", 0.5, 0.8333, 0.1622], ["Si", 0.5, 0.3333, 0.1622], ["Si", 0.6667, 0.6667, 0.1622], ["Si", 0.8333, 0.0, 0.1622], ["Si", 0.6667, 0.1667, 0.1622], ["Si", 0.8333, 0.5, 0.1622], ["Si", 0.0, 0.8333, 0.1622], ["Si", 0.0, 0.3333, 0.1622], ["C", 1.0, 0.5, 0.1756], ["C", 0.1667, 0.8333, 0.1756], ["C", 0.0, 0.0, 0.1756], ["C", 0.1667, 0.3333, 0.1756], ["C", 0.3333, 0.6667, 0.1756], ["C", 0.3333, 0.1667, 0.1756], ["C", 0.5, 0.5, 0.1756], ["C", 0.6667, 0.8333, 0.1756], ["C", 0.5, 1.0, 0.1756], ["C", 0.6667, 0.3333, 0.1756], ["C", 0.8333, 0.6667, 0.1756], ["C", 0.8333, 0.1667, 0.1756], ["Si", 1.0, 0.5, 0.2162], ["Si", 0.1667, 0.8333, 0.2162], ["Si", 0.0, 0.0, 0.2162], ["Si", 0.1667, 0.3333, 0.2162], ["Si", 0.3333, 0.6667, 0.2162], ["Si", 0.3333, 0.1667, 0.2162], ["Si", 0.5, 0.5, 0.2162], ["Si", 0.6667, 0.8333, 0.2162], ["Si", 0.5, 1.0, 0.2162], ["Si", 0.6667, 0.3333, 0.2162], ["Si", 0.8333, 0.6667, 0.2162], ["Si", 0.8333, 0.1667, 0.2162], ["C", 0.1667, 0.6667, 0.2298], ["C", 0.3333, 0.0, 0.2298], ["C", 0.1667, 0.1667, 0.2298], ["C", 0.3333, 0.5, 0.2298], ["C", 0.5, 0.8333, 0.2298], ["C", 0.5, 0.3333, 0.2298], ["C", 0.6667, 0.6667, 0.2298], ["C", 0.8333, 0.0, 0.2298], ["C", 0.6667, 0.1667, 0.2298], ["C", 0.8333, 0.5, 0.2298], ["C", 0.0, 0.8333, 0.2298], ["C", 0.0, 0.3333, 0.2298], ["H", 0.1667, 0.6667, 0.2528], ["H", 0.3333, 0.0, 0.2528], ["H", 0.1667, 0.1667, 0.2528], ["H", 0.3333, 0.5, 0.2528], ["H", 0.5, 0.8333, 0.2528], ["H", 0.5, 0.3333, 0.2528], ["H", 0.6667, 0.6667, 0.2528], ["H", 0.8333, 0.0, 0.2528], ["H", 0.6667, 0.1667, 0.2528], ["H", 0.8333, 0.5, 0.2528], ["H", 0.0, 0.8333, 0.2528], ["H", 0.0, 0.3333, 0.2528], ["N", 0.4124, 0.6777, 0.9614], ["Si", 0.8103, 0.2996, 0.7561], ["B", 0.3738, 0.2005, 0.73], ["B", 0.2394, 0.3027, 0.7074], ["O", 0.3758, 0.4062, 0.7974], ["Si", 0.6436, 0.0769, 0.7975], ["Si", 0.8032, 0.8721, 0.7019], ["O", 0.3303, 0.2204, 0.756], ["O", 0.4744, 0.4301, 0.8649], ["Si", 0.5648, 0.1108, 0.7085], ["Si", 0.3115, 0.0052, 0.6389], ["Si", 0.9433, 0.6723, 0.7974], ["O", 0.5321, 0.9136, 0.8729], ["B", 0.9799, 0.0151, 0.6543], ["N", 0.6048, 0.4352, 0.7726], ["Si", 0.5157, 0.5332, 0.7783], ["B", 0.9228, 0.0255, 0.8863], ["N", 0.3909, 0.649, 0.8696], ["O", 0.4436, 0.071, 0.9223], ["N", 0.7233, 0.0541, 0.8279], ["O", 0.8134, 0.496, 0.9274], ["O", 0.3154, 0.1447, 0.6234], ["O", 0.3189, 0.9465, 0.8399], ["N", 0.7188, 0.2576, 0.7888], ["N", 0.4698, 0.568, 0.7461], ["O", 0.6779, 0.8197, 0.6213], ["Si", 0.8516, 0.0093, 0.9495], ["Si", 0.8496, 0.5032, 0.6377], ["O", 0.3519, 0.6477, 0.6919], ["N", 0.2846, 0.2022, 0.7055], ["B", 0.103, 0.2528, 0.8592], ["Si", 0.198, 0.0598, 0.8885], ["N", 0.1819, 0.3754, 0.9616], ["N", 0.8793, 0.767, 0.7077], ["O", 0.6487, 0.4959, 0.7121], ["O", 0.6709, 0.3627, 0.9666], ["N", 0.1422, 0.6655, 0.8614], ["B", 0.8647, 0.1816, 0.9056], ["Si", 0.2493, 0.8831, 0.7036], ["O", 0.0617, 0.6429, 0.9201], ["N", 0.1983, 0.3957, 0.8674], ["O", 0.7651, 0.1613, 0.8853], ["O", 0.1019, 0.0893, 0.6699], ["O", 0.4804, 0.0378, 0.6252], ["O", 0.3401, 0.1781, 0.8712], ["N", 0.6937, 0.86, 0.965], ["Si", 0.6619, 0.3783, 0.8017], ["O", 0.8381, 0.6347, 0.6211], ["N", 0.0405, 0.8232, 0.8211], ["N", 0.681, 0.9607, 0.7756], ["N", 0.8217, 0.4311, 0.7379], ["O", 0.1326, 0.7169, 0.694], ["Si", 0.6947, 0.0168, 0.8636], ["O", 0.9561, 0.9869, 0.8079], ["N", 0.982, 0.9773, 0.9632], ["N", 0.6179, 0.7915, 0.7106], ["O", 0.8025, 0.5289, 0.8137], ["B", 0.6394, 0.8212, 0.7859], ["Si", 0.4832, 0.811, 0.6929], ["O", 0.3835, 0.4856, 0.9157], ["N", 0.2748, 0.0011, 0.674], ["O", 0.494, 0.5036, 0.6234], ["O", 0.1086, 0.4515, 0.7732], ["O", 0.1967, 0.855, 0.6226], ["O", 0.8053, 0.6267, 0.9664], ["N", 0.9942, 0.5002, 0.6221], ["Si", 0.6509, 0.3985, 0.7385], ["O", 0.1493, 0.3558, 0.6242], ["N", 0.8753, 0.1692, 0.9644], ["O", 0.0653, 0.6205, 0.797], ["O", 0.4765, 0.4744, 0.9665], ["Si", 0.2694, 0.2435, 0.7853], ["Si", 0.1523, 0.8219, 0.8463], ["Si", 0.1605, 0.7448, 0.8948], ["Si", 0.3224, 0.0686, 0.944], ["O", 0.8732, 0.993, 0.7279], ["N", 0.1869, 0.0694, 0.9247], ["B", 0.0955, 0.9712, 0.9485], ["Si", 0.7939, 0.0567, 0.747], ["Si", 0.9984, 0.8069, 0.7372], ["N", 0.1103, 0.5051, 0.672], ["N", 0.8397, 0.9546, 0.6684], ["N", 0.4297, 0.9227, 0.7081], ["N", 0.2009, 0.3979, 0.7078], ["B", 0.2193, 0.0962, 0.683], ["O", 0.6941, 0.119, 0.7319], ["O", 0.9621, 0.3157, 0.9162], ["O", 0.9874, 0.004, 0.6247], ["N", 0.8268, 0.9646, 0.8637], ["N", 0.6411, 0.1698, 0.677], ["N", 0.3319, 0.7966, 0.9058], ["O", 0.3847, 0.1923, 0.9678], ["B", 0.0557, 0.3059, 0.7699], ["N", 0.916, 0.2247, 0.7581], ["O", 0.2172, 0.5451, 0.8181], ["B", 0.1288, 0.5396, 0.7958], ["Si", 0.4467, 0.9225, 0.9296], ["N", 0.6024, 0.6954, 0.7963], ["B", 0.7531, 0.4922, 0.9536], ["N", 0.5107, 0.2636, 0.8294], ["B", 0.2242, 0.5181, 0.692], ["N", 0.985, 0.4763, 0.961], ["O", 0.0786, 0.1177, 0.8771], ["Si", 0.0078, 0.3343, 0.9503], ["N", 0.5154, 0.2165, 0.7279], ["B", 0.5578, 0.7989, 0.9511], ["B", 0.5838, 0.5624, 0.645], ["N", 0.7553, 0.104, 0.6266], ["Si", 0.3833, 0.0825, 0.8177], ["N", 0.9197, 0.7388, 0.7674], ["B", 0.5463, 0.6719, 0.7288], ["O", 0.4595, 0.9551, 0.9654], ["Si", 0.7091, 0.9419, 0.6454], ["N", 0.8919, 0.5505, 0.6729], ["N", 0.228, 0.0895, 0.8067], ["N", 0.1821, 0.9131, 0.9616], ["Si", 0.6574, 0.1783, 0.643], ["O", 0.5722, 0.8792, 0.9264], ["O", 0.1163, 0.2292, 0.7789], ["Si", 0.138, 0.4958, 0.6371], ["N", 0.1709, 0.9189, 0.7306], ["Si", 0.8824, 0.0461, 0.8296], ["Si", 0.7778, 0.6019, 0.6904], ["Si", 0.3742, 0.4876, 0.8806], ["B", 0.4479, 0.2965, 0.8546], ["B", 0.4232, 0.7842, 0.8829], ["N", 0.6736, 0.6192, 0.6654], ["O", 0.5546, 0.8735, 0.6616], ["Si", 0.2238, 0.5645, 0.852], ["B", 0.9532, 0.5395, 0.9352], ["N", 0.8837, 0.0552, 0.9141], ["N", 0.1314, 0.8807, 0.8809], ["O", 0.2905, 0.6341, 0.6237], ["N", 0.697, 0.3394, 0.6258], ["Si", 0.3575, 0.5007, 0.9493], ["B", 0.0771, 0.9668, 0.8104], ["O", 0.4726, 0.0268, 0.7976], ["O", 0.0105, 0.2144, 0.8375], ["B", 0.043, 0.5912, 0.6801]]}, "definitions": "The barrier for holes is the channel's valence edge less the insulator's, and that for electrons is the insulator's conduction edge less the channel's. By our own rule, the glass's valence edge passes over one filled level for every 20 anions, which in oxides usually puts it 0.2 to 0.7 eV under the highest, and with nitrogen can put it further. Its conduction edge passes over up to as many empty levels that are spread over fewer than ten atoms.", "run_times": ["r²SCAN and HSE06 on the channel's crystal (8 atoms): 8 s on 16 vCPUs (Intel Xeon).", "melt, quench and vibrations of the glass with PET-MAD, 6 runs (134 atoms): 2,565 to 3,136 s each on 4 vCPUs (AMD EPYC).", "r²SCAN relaxation of the glass in the DFT code, 6 runs (134 atoms): 119 to 272 s each on 16 vCPUs (AMD EPYC).", "levels of the glass in the DFT code, once with HSE06 and twice with dielectric-dependent PBE0, 6 runs (134 atoms): 158 to 208 s each on 16 vCPUs (AMD EPYC).", "melt and quench of the insulator on the channel with PET-MAD, 10 runs (307 atoms): 1,135 to 2,115 s each on 16 vCPUs (AMD EPYC, Intel Xeon).", "r²SCAN relaxation of the stack in the DFT code, 10 runs (403 atoms): 185 to 526 s each on 16 vCPUs (AMD EPYC, Intel Xeon)."]}